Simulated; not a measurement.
{"formula": "Rb8CmO6", "space_group": "P-1", "property": "relaxed structure and formation energy", "method": {"name": "r²SCAN+rVV10", "program": "dft", "known_error": "On compounds of Pa to Cm in our tests, with or without rVV10, it missed over 50 measured formation enthalpies by 0.07 to 0.08 eV per atom and 147 volumes by 2.2% on average."}, "notes": ["DFT took every step of the relaxation. No distortion of lower symmetry was looked for, except any that an order of spins or orbitals brings, so the crystal may be unstable against one.", "The values with spin–orbit coupling rest on a further run, with no atom moved and the spins started along c. All the others leave it out. With Pa to Cm we haven't tested the coupling's effect on the formation energy against measurement, and it can differ much between functionals and between programs.", "The hull is built from a list of measured and predicted phases of these elements, in the same method. Most of those were relaxed by a learned potential and then loosely by DFT, which in a few left the potential's cell as it was.", "In our tests the cohesive energies of Th to Cm missed by up to 1 eV per atom.", "The density takes Cm's mass number as 247.", "A label such as Rb1 counts that element's sites, in the structure's order.", "The formation energy is relative to bcc Rb, antiferromagnetic distorted double hcp Cm and O₂ molecules.", "Nearly all the compounds of Cm from which the hull is built are copies of like elements' compounds, so a missing competing phase is likelier than usual.", "A partly filled 5f shell has several states in r²SCAN, and a calculation can end in one that is up to 0.1 eV per atom above the lowest, with another gap and another ranking of the magnetic orders. An order of the 5f electrons can distort a crystal far more here than it really does: in our tests it strained a cubic one by 3.5%.", "The moments on curium are the spins alone, without the orbital moment, which opposes the spin and is usually as large or larger. The real moments on curium, and their order, may be quite different, or they may vanish.", "Curium has no stable isotope, so this crystal is radioactive.", "With spin–orbit coupling a gap in r²SCAN+rVV10 is usually too narrow, so it needn't be nearer the real one than the gap without.", "r²SCAN+rVV10 can choose the wrong magnetic order, or give one to a crystal that really has none."], "caution": "Some of these results are doubtful; see the notes after them.", "values": {"formation_energy_eV_per_atom": -1.518, "energy_above_hull_meV_per_atom": 66, "cohesive_energy_eV_per_atom": 3.38, "band_gap_eV": 0.64, "gap_is_direct": false, "least_direct_gap_eV": 0.69, "density_g_per_cm3": 5.18, "volume_Å3_per_atom": 21.93, "magnetic_order": "ferromagnetic", "kind_of_order_is_decided_in_this_method": false, "net_moment_μB_per_formula_unit": 6.0, "formation_energy_with_spin_orbit_eV_per_atom": -1.527, "band_gap_with_spin_orbit_eV": 0.54, "dimensions_of_bonding": 3, "is_polar": false, "nearest_neighbours_Å": {"Cm–O": 2.15, "Rb–O": 2.56}, "neighbours": {"Rb1 and Rb4": "3 O at 2.56 to 2.88 Å [RbO₃, with angles of 77 to 119°; more O from 3.65 Å]", "Rb2": "4 O (3 at 2.58 to 2.83 and 1 at 3.47 Å) and 5 Rb at 3.37 to 3.50 Å [1 more O at 4.07 Å]", "Rb3": "6 O at 2.83 to 3.10 Å", "Cm": "6 O (2 at 2.15, 2 at 2.44 and 2 at 2.45 Å, the nearest two 180° apart) [CmO₆ octahedron, uneven bonds]", "O1": "1 Cm at 2.45 Å and 6 Rb (5 at 2.58 to 2.95 and 1 at 3.47 Å)", "O2": "1 Cm at 2.15 Å and 5 Rb at 2.65 to 3.10 Å", "O3": "1 Cm at 2.44 Å and 5 Rb at 2.56 to 3.05 Å"}, "shortest_distances_of_other_pairs_Å": {"Rb–Rb": 3.34, "Rb–Cm": 3.54}, "lowest_mixture_of_other_formulas": [{"formula": "Rb2O", "space_group": "Fm-3m", "share_of_atoms": 0.4, "formation_energy_eV_per_atom": -1.123, "structure_is_from": "the Materials Project"}, {"formula": "Rb5CmO4", "space_group": "Pmmn", "share_of_atoms": 0.333, "formation_energy_eV_per_atom": -1.786, "structure_is_by_analogy": true}, {"formula": "Rb3CmO4", "space_group": "P2/c", "share_of_atoms": 0.267, "formation_energy_eV_per_atom": -2.021, "structure_is_by_analogy": true}], "energy_above_that_mixture_meV_per_atom": 66}, "structure": {"cell": {"a": 7.049, "b": 7.172, "c": 8.497, "alpha": 65.26, "beta": 66.01, "gamma": 60.7}, "sites": [["Rb", "2i", 0.0875, 0.7611, 0.6646], ["Rb", "2i", 0.2515, 0.5144, 0.3437], ["Rb", "2i", 0.3269, 0.3569, 0.9933], ["Rb", "2i", 0.4809, 0.0961, 0.6814], ["Cm", "1a", 0, 0, 0], ["O", "2i", 0.0662, 0.3398, 0.8063], ["O", "2i", 0.209, 0.9386, 0.1577], ["O", "2i", 0.3293, 0.7879, 0.8057]], "relaxed_in": "r²SCAN+rVV10", "before_relaxation": {"source": "a guess, made by putting other elements into another crystal's structure, with its cell estimated from like compounds, by learned potentials and a fit to DFT's volumes", "space_group": "R-3", "cell": {"a": 7.133, "c": 22.642}, "sites": [["Rb", "6c", 0, 0, 0.3352], ["Rb", "18f", 0.0102, 0.3689, 0.8904], ["Cm", "3a", 0, 0, 0], ["O", "18f", 0.0059, 0.2696, 0.0595]]}}, "notes_on_the_results": {"notes": ["The crystal's relaxation began in space group R-3 with 15 atoms in the primitive cell, and didn't keep that symmetry.", "The crystal's strongest bonds, judged by their lengths, formed layers before its relaxation, and now form a three-dimensional network. A bond that joins them, Rb–O, has shortened from 3.73 to 3.47 Å.", "No other structure of this formula was found to lie lower.", "The magnetic order is undecided, since the lowest states are too close to rank with confidence. The spins lie 7.0 Å or more apart and hardly couple, so they would be paramagnetic at all but the lowest temperatures.", "The starting structure's symmetry leaves electrons in a partly filled degenerate level, so strains that split it were tried too, and led to this state.", "Spin–orbit coupling, which the search of orders leaves out, splits an f shell's levels by itself, so the real crystal may gain nothing by distorting.", "The band gap is indirect, from the zone-boundary point k = (0, 0.5, 0.5) to a point near k = (0.27, 0.14, 0.27). Both edges of the gap belong to the majority spin. The least direct gap within one spin lies at a point near k = (0.27, 0.14, 0.27). r²SCAN puts the filled 5f levels of curium too high and the empty ones too low, so the real gap may be much wider than r²SCAN's, as it was by 1.5 to 2 eV in our tests of three dioxides. Here k is in the reciprocal axes of the conventional cell.", "Spin–orbit coupling changes the gap by at most a third, and on average narrows the direct gaps by under a third of the least one, so the bands are taken not to be inverted by it."]}, "run_times": {"relaxation_and_ground_state": ["r²SCAN+rVV10 single point (15 atoms, 32 k-points, spin-polarised): 59 s on 4 vCPUs (Intel Xeon).", "r²SCAN+rVV10 single point, 19 runs (spin-polarised): from 11 s (15 atoms, 48 k-points, light settings) to 2.8 min (30 atoms, 160 k-points) on 16 vCPUs, summing to 12 min.", "r²SCAN+rVV10 relaxation, 3 runs (spin-polarised): from 4.0 min (15 atoms, 128 k-points, 9 steps) to 13 min (30 atoms, 64 k-points, 13 steps) on 16 vCPUs (Intel Xeon), summing to 26 min.", "r²SCAN+rVV10 single point with band energies, 4 runs (15 atoms, spin-polarised): from 33 s (48 k-points, bands at 20 k-points) to 75 s (144 k-points, bands at 253 k-points) on 16 vCPUs (Intel Xeon), summing to 3.4 min.", "r²SCAN+rVV10+SOC single point with band energies, 2 runs (15 atoms, 48 k-points): 2.8 min (bands at 20 k-points) and 16 min (with a search for the band edges over many further k-points) on 16 vCPUs (Intel Xeon).", "Together these used 16 vCPU-hours."]}}